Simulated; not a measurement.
{"material": "amorphous LaAlO₃", "defect": "interstitial Na", "method": "These results are calculated by density functional theory, in the hybrid HSE06 unless a key names another functional. The film is modelled by 6 periodic cells, with no surface, which were chosen from 8 for a low energy and a wide gap. First the learned potential PET-MAD-S 1.6 quenched them from the melt at about 60 K/ps, with springs to keep hot anions from pairing. r²SCAN then aged each by keeping whichever of over 100 local disturbances lowered it, and r²SCAN+rVV10 relaxed it to zero stress. Plain r²SCAN then relaxed its atoms once more. Each site is a random hollow of a cell. The film only relaxes about the defect, and isn't melted or annealed with it, so an impurity that was there during growth may be bonded otherwise. The search can move the defect by a bond or more, and to another place at each charge. Our plane-wave PAW DFT code relaxed each charge at fixed volume and spin, first in r²SCAN (500 eV) from distorted starts and from the neighbouring charges' structures, and then in HSE06 (450 eV) from the best of those, at the k-point (¼, ¼, ¼), with Γ too for the band edges. Spin–orbit coupling and zero-point motion are left out. Charged cells have Kumagai and Oba's correction, and vertical levels that of Gake et al., both in our own code, with the film's dielectric constants from perturbation theory in r²SCAN, at Γ in one to three of its cells.", "known_error": "In our tests, mostly on vacancies, H and main-group guests in oxides and nitrides, a site's thermodynamic level in HSE06 moved by 0.05 eV in VASP at the same structures (root mean square), by 0.2 in a cell four times as large, and by 0.2 with 60% more starts, which moved a mean of six sites by 0.1. Most hardly moved, and a few by 1 eV or more. Those starts moved HSE06's vertical levels by 0.4 eV, and formation energies in both HSE06 and r²SCAN by 0.2, apart from two sites in Si₃N₄. Where we compared them, HSE06's gaps of such cells lay from about 1.5 eV under measured ones (SiO₂ and AlN) to about 1 over (Nb₂O₅), so whether a level near an edge is in a real film's gap isn't settled.", "check_against_measurements": "In HSE06, eleven vertical levels in amorphous oxides were 0.9 eV from measured absorption, photoemission and detrapping energies (root mean square), which misses our bar of 0.6, though an absorption also has the attraction that these leave out. The error in a change was 1.2 eV, against 2.1 for predicting none. HSE06's thermodynamic levels in two silicate glasses failed against redox potentials in melts: under 80% of pairs were in order, and changes were worse than predicting none. A melt compensates each charge and these cells don't, and the errors follow the defect's charge, by about 1 eV for each unit.", "definitions": "A level is the Fermi level at which two relaxed charges are equal in energy, whatever barrier lies between them. A vertical level keeps the atoms of its first charge, and has no attraction between electron and hole. Each method's edges are its own highest filled and lowest empty levels of the same cell with nothing added. They can be tail states, and they and the film's own traps can lie on the miscoordinated atoms that a fast quench leaves. U is the level at which a charge gains an electron less that at which it loses one. It is given only at sites where every carrier is on or beside the defect, and the spin on the Na changes in both steps with no bond between anions made or broken, so its mean needn't be the difference of the mean levels. A carrier counts as spread if under about half of it lies in a sphere of 15 atoms' volume. So small a cell can't hold a shallow, hydrogen-like state. A state with no unpaired electron is spin-restricted. Each method has its own state of each charge, which is the lowest that it found, except that one with a spread carrier has to be 0.7 eV lower to count, and one with a carrier trapped elsewhere 0.5 eV. Charges that weren't tried can be lower, as the film itself can trap further carriers. A bond is any contact within 0.45 Å of the covalent radii's sum that no third atom bridges at over 80°. Formation energies have the Fermi level at the method's own valence edge, and exchange atoms with bcc Na. They leave out what the glass itself gained, where undoing the defect shows a gain. If the Na held all the change, its formal valence would be the charge.", "charges_tried": ["+1", "0"], "sites": 6, "levels": [{"charges": "+1/0", "above_valence_edge_in_hse06_ev": {"mean": 4.72, "standard_deviation": 0.2, "sites": 6}, "below_conduction_edge_in_hse06_ev": {"mean": 0.54, "standard_deviation": 0.16, "sites": 6}, "above_valence_edge_by_site_in_hse06_ev": [4.4, 4.69, 4.86, 4.95, 4.82, 4.61], "above_valence_edge_where_all_carriers_are_on_or_beside_the_defect_in_hse06_ev": {"mean": 4.75, "standard_deviation": 0.12, "sites": 4}, "above_valence_edge_in_r2scan_ev": {"mean": 3.9, "standard_deviation": 0.17, "sites": 6}, "notes_on_hse06": ["At 2 of the 6 sites a carrier lies mainly on the film's atoms beyond the defect's first neighbours at charge 0, in a trap that the film has anyway or that the defect made."]}], "vertical_levels": [{"from_charge": "0", "to_charge": "+1", "above_valence_edge_in_hse06_ev": {"mean": 3.52, "standard_deviation": 0.03, "sites": 2}, "below_conduction_edge_in_hse06_ev": {"mean": 1.72, "standard_deviation": 0.04, "sites": 2}, "above_valence_edge_by_site_in_hse06_ev": [null, 3.55, null, null, 3.5, null], "notes_on_hse06": ["At 4 of the 6 sites there is no value, as a carrier lay away from the defect, the orbital nearest the gap wasn't the defect's, the changed state wasn't found on it, or a calculation failed. The mean leaves such sites out."]}], "states_in_hse06": [{"charge": "+1", "sites_where_it_is_the_lowest_of_the_charges_tried_somewhere_in_the_gap": 6, "sites_by_unpaired_electrons": {"0": 6}, "bonds_of_the_added_Na": {"O": {"mean_number": 4.7, "mean_length_angstrom": 2.35}}, "formation_energy_in_r2scan_ev": {"mean": -2.65, "standard_deviation": 0.48, "sites": 6}}, {"charge": "0", "sites_by_where_its_carriers_lie": {"on or beside the defect": 4, "some trapped elsewhere in the film": 2}, "sites_where_it_is_the_lowest_of_the_charges_tried_somewhere_in_the_gap": 6, "sites_by_unpaired_electrons": {"1": 6}, "sites_by_element_with_most_spin": {"La": 4, "Na": 2}, "the_guests_spin_and_bonds_are_of": "the 4 of these sites with no carrier elsewhere", "spin_on_the_added_Na_where_the_state_has_unpaired_electrons": {"mean": 0.23, "standard_deviation": 0.07, "sites": 4}, "bonds_of_the_added_Na": {"O": {"mean_number": 4.5, "mean_length_angstrom": 2.35}, "La": {"mean_number": 0.5, "mean_length_angstrom": 3.05}}, "formation_energy_in_r2scan_ev": {"mean": 1.25, "standard_deviation": 0.59, "sites": 6}}], "film": {"cells": 6, "atoms_in_a_cell": {"Al": 21, "La": 21, "O": 63}, "atoms_of_all_its_cells_by_number_of_bonds_in_r2scan": {"Al": {"4": 109, "5": 17}, "La": {"5": 3, "6": 33, "7": 62, "8": 23, "9": 5}, "O": {"3": 127, "4": 239, "5": 12}}, "density_in_r2scan_rvv10_g_per_cm3": 4.96, "static_dielectric_constant_in_r2scan": 16.1, "electronic_dielectric_constant_in_r2scan": 3.51, "gap_in_hse06_ev": 5.27, "gap_in_r2scan_ev": 4.18, "cells_found_to_trap_one_hole_stably_with_nothing_added_in_hse06": "6 of 6", "level_of_that_hole_above_valence_edge_in_hse06_ev": {"mean": 0.91, "standard_deviation": 0.12, "sites": 6}, "cells_found_to_trap_one_electron_stably_with_nothing_added_in_hse06": "6 of 6", "level_of_that_electron_above_valence_edge_in_hse06_ev": {"mean": 4.81, "standard_deviation": 0.15, "sites": 6}}, "run_times": ["a batch of r²SCAN relaxations in our DFT code, 64 runs (105 to 106 atoms): 17 to 1,561 s each on 16 vCPUs (AMD EPYC).", "a batch of r²SCAN single points in our DFT code, 6 runs (105 atoms): 11 to 14 s each on 16 vCPUs (AMD EPYC).", "a batch of HSE06 relaxations in our DFT code, 26 runs (105 to 106 atoms): 70 to 1,355 s each on 16 vCPUs (AMD EPYC, Intel Xeon).", "a batch of HSE06 single points in our DFT code, 8 runs (105 to 106 atoms): 31 to 129 s each on 16 vCPUs (AMD EPYC)."]}